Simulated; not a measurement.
{"material": "amorphous SiO₂/largely crystalline HfO₂ with an oxide layer of 75% Li and 25% Eu", "family": "dipole layers between amorphous silica and largely crystalline hafnia", "design": {"dopant": "Li", "codopant": "Eu", "share": 25}, "added_cations_1e14_per_cm2": {"Eu": 1.81, "Li": 5.44}, "method": "Learned potentials made this structure. NEP89 quenched the two films, and PET-MAD relaxed them, and then, with every mass set to 25 u, melted the middle of the stack at 5000 K, held it at 3200 K for 4.5 ps, cooled it to 1400 K in 9 ps and then to 100 K, and relaxed it. r²SCAN in VASP at 420 eV (PAW, Γ point, dipole correction) then relaxed it for up to 12 steps, towards 0.12 eV/Å. Atoms tagged 0 stayed where the potentials put them, and those tagged 2 moved as one body. A threshold shift is the vacuum step of a blank, which is the same stack with a layer of HfO₂, less this stack's. The learned potential is poor for open 4f shells, so it melted Y in place of Eu, and only the DFT relaxation tells the two apart. There Eu is trivalent, with its 4f electrons held in the core, so their levels are left out of the gap. Our DFT code has no PAW file of Eu, Gd or Yb with 4f in the core, so VASP calculated these cells. The undoped ones are our DFT code's.", "check_against_measurements": "This method missed its check: for six elements, differences between mean shifts were 0.32 V off, where 0.25 was allowed and predicting no change gives 0.44. That supports a large change's direction, and not its size. The other quantities are unchecked. No measured shift was compared for Eu. No measured shift was compared for Li.", "limits": "There is no silicon channel, gate metal or fixed charge, and the layer was put at the interface by hand. The potentials have no explicit long-range electrostatics. PET-MAD's energies favour large dipoles more than r²SCAN's do, so it probably exaggerates differences between layers. The slab's free faces can set its gap. The melt's height is fixed by an assumed volume for each oxide, which the added thickness mostly repeats.", "note": "This is one small glass. Its step scatters from glass to glass by 0.6 to 1.2 V, depending on the layer, so only the mean of many is a prediction. A state's shares are of its weight inside VASP's PAW spheres, and another division would give other shares.", "zero_of_the_shifts": "The blank only adds HfO₂ to HfO₂, which should shift nothing, yet its vacuum step lies 0.26 ± 0.05 V from that of the stack with no layer, for an unknown cause. So the zero of these shifts is unsure by about that much, and those from the blank were mostly more negative than the measured ones.", "threshold_shift_of_all_cells_V": {"mean": -0.708, "standard_error": 0.075, "cells": 128, "mean_from_the_stack_with_no_layer": -0.443}, "r2SCAN": {"vacuum_step_hafnia_less_silica_eV": -1.268, "slab_gap_eV": 3.619, "highest_filled_state_shares": {"Si": 0.01, "O": 0.98, "Hf": 0.0, "Li": 0.01, "Eu": 0.0}, "lowest_empty_state_shares": {"Si": 0.01, "O": 0.24, "Hf": 0.61, "Li": 0.02, "Eu": 0.13}, "threshold_shift_V": -0.136, "largest_force_left_eV_per_angstrom": 0.184, "dopants": {"Eu": {"effective_coordination_number": 4.55, "oxygen_bond_angstrom": 2.249, "share_of_its_oxygens_on_Si": 0.25, "share_of_its_oxygens_on_Hf": 0.75}, "Li": {"effective_coordination_number": 3.37, "oxygen_bond_angstrom": 1.972, "share_of_its_oxygens_on_Si": 0.35, "share_of_its_oxygens_on_Hf": 0.75}}, "Si_O_Si_bridges": 43, "oxygens_on_one_Si": 10, "O_O_bonds": 0}, "structure_from_the_learned_potentials": {"cell_angstrom": [10.5, 10.5, 28.0], "elements": "Si O Si O O Si Si O Si O O O O Si O Si O O O O Si O Si O O Si Si Si O O O O Si O O Si O O O Si O O O Si O Si O O O O O O O Si Si O O O O O O O Si Si Si O Si O O Si O O O Hf O O O Hf Hf O Hf O O O O O O O O O O Hf O O O Hf O O O Hf O O O O O Hf O O O Hf O Hf O Hf Hf O Hf O O O O O Hf Hf O Hf Hf O O O Hf O Hf Hf O O Hf O O O Hf O Hf Hf Li O O Eu Li Li O Li Li Li O O Eu O", "tags": "00001100011011111111101000011110101011010100110101001100111000000000110012211121221212212221111111212211222122122122121112221111221221122122211111111111111111", "positions_angstrom": [[4.75, 7.036, 8.788], [2.42, 5.132, 6.042], [0.911, 1.338, 6.306], [9.968, 1.146, 5.538], [8.606, 9.092, 11.568], [7.432, 5.763, 9.46], [4.015, 5.354, 6.419], [6.361, 6.863, 8.998], [9.177, 10.267, 5.97], [10.237, 8.34, 9.883], [4.498, 0.599, 9.446], [8.077, 5.046, 8.14], [1.264, 8.908, 13.356], [4.017, 1.129, 10.896], [6.643, 4.729, 10.461], [10.333, 1.099, 13.955], [2.657, 4.849, 10.372], [8.08, 7.676, 15.026], [2.651, 0.67, 11.555], [2.236, 8.428, 9.829], [1.285, 4.643, 9.509], [4.184, 5.686, 8.028], [3.108, 7.845, 11.08], [8.884, 2.545, 8.252], [4.571, 6.675, 5.631], [6.017, 2.934, 6.394], [1.333, 4.062, 6.635], [6.616, 1.634, 11.629], [10.351, 0.509, 12.448], [6.762, 5.648, 13.044], [5.262, 0.81, 11.967], [9.097, 10.41, 7.61], [1.073, 7.333, 13.104], [2.568, 8.235, 5.65], [4.057, 2.735, 10.776], [8.727, 3.839, 7.279], [9.066, 0.646, 14.857], [6.842, 1.522, 10.026], [7.56, 3.459, 6.19], [9.347, 7.714, 11.067], [10.188, 4.301, 6.642], [6.607, 3.08, 12.433], [1.618, 2.688, 5.8], [0.97, 7.788, 9.003], [0.947, 6.186, 9.068], [9.119, 0.128, 11.475], [4.386, 8.223, 7.727], [1.329, 6.553, 14.482], [6.209, 0.022, 7.646], [9.547, 0.693, 10.037], [0.701, 8.116, 7.468], [10.209, 9.089, 5.45], [0.172, 3.899, 10.324], [3.302, 3.958, 11.5], [6.171, 10.5, 6.016], [0.667, 1.459, 7.906], [8.451, 6.545, 10.446], [4.524, 4.797, 12.208], [4.312, 7.108, 10.326], [5.818, 1.536, 5.555], [7.659, 10.104, 5.44], [1.819, 3.884, 8.157], [4.148, 8.184, 6.104], [5.887, 1.155, 8.756], [1.2, 8.951, 6.164], [4.926, 4.071, 6.002], [9.696, 1.158, 8.496], [5.078, 9.391, 5.515], [8.293, 4.848, 15.329], [6.135, 4.62, 11.986], [1.77, 10.483, 6.176], [5.759, 2.565, 7.965], [9.494, 9.832, 17.91], [4.425, 2.465, 22.135], [0.425, 9.469, 20.547], [3.579, 4.173, 14.931], [1.955, 2.673, 16.562], [2.721, 10.221, 13.312], [7.091, 7.715, 21.032], [1.772, 0.758, 18.877], [4.428, 5.964, 22.134], [3.282, 0.716, 22.557], [6.82, 0.709, 18.874], [5.724, 7.714, 22.505], [7.012, 4.207, 18.9], [0.427, 5.967, 20.547], [5.676, 9.468, 20.549], [9.88, 4.33, 18.622], [0.472, 4.215, 22.502], [8.201, 2.465, 20.744], [8.204, 5.966, 20.742], [6.827, 6.255, 14.934], [6.832, 7.826, 18.825], [3.884, 9.368, 14.84], [4.396, 1.045, 17.695], [4.222, 5.088, 16.482], [7.939, 0.974, 12.252], [10.326, 2.737, 13.985], [8.532, 4.216, 22.555], [8.396, 4.837, 17.475], [5.673, 2.466, 20.548], [3.284, 7.716, 22.556], [6.362, 9.835, 16.456], [1.417, 7.682, 18.939], [0.422, 2.464, 20.544], [9.677, 2.464, 22.132], [3.281, 4.216, 22.56], [2.255, 6.833, 12.06], [5.723, 4.214, 22.504], [9.68, 9.464, 22.135], [1.42, 9.078, 16.527], [9.676, 5.964, 22.132], [0.475, 0.716, 22.504], [2.201, 2.746, 14.586], [1.84, 4.216, 21.031], [2.954, 9.466, 20.745], [0.802, 9.532, 18.374], [5.676, 5.965, 20.547], [4.662, 6.719, 15.061], [9.841, 6.34, 17.132], [1.985, 4.172, 18.93], [8.534, 0.717, 22.559], [4.427, 9.466, 22.134], [7.09, 0.716, 21.034], [6.086, 2.076, 15.844], [5.78, 9.388, 18.442], [2.97, 7.99, 16.171], [2.24, 3.551, 12.663], [2.951, 2.466, 20.746], [2.954, 5.964, 20.745], [4.822, 0.533, 15.84], [5.724, 0.717, 22.506], [1.84, 0.715, 21.03], [0.809, 5.796, 18.39], [6.247, 5.553, 16.793], [8.202, 9.466, 20.751], [1.842, 7.715, 21.031], [4.5, 3.601, 17.84], [8.533, 7.713, 22.558], [0.474, 7.717, 22.503], [7.09, 4.215, 21.031], [4.124, 8.65, 17.596], [6.278, 2.459, 18.03], [2.792, 2.444, 18.275], [9.973, 6.365, 15.256], [1.317, 0.787, 14.494], [3.687, 1.408, 14.352], [8.487, 9.456, 16.136], [4.684, 8.094, 13.644], [0.388, 3.264, 11.963], [3.783, 8.836, 12.162], [3.121, 5.596, 13.696], [9.643, 2.605, 19.158], [6.055, 6.054, 18.76], [8.144, 2.829, 17.085], [10.143, 7.085, 12.351], [8.012, 2.72, 14.898], [2.626, 6.132, 17.054]]}, "structure_after_r2SCAN": {"cell_angstrom": [10.5, 10.5, 28.0], "elements": "Si O Si O O Si Si O Si O O O O Si O Si O O O O Si O Si O O Si Si Si O O O O Si O O Si O O O Si O O O Si O Si O O O O O O O Si Si O O O O O O O Si Si Si O Si O O Si O O O Hf O O O Hf Hf O Hf O O O O O O O O O O Hf O O O Hf O O O Hf O O O O O Hf O O O Hf O Hf O Hf Hf O Hf O O O O O Hf Hf O Hf Hf O O O Hf O Hf Hf O O Hf O O O Hf O Hf Hf Li O O Eu Li Li O Li Li Li O O Eu O", "tags": "00001100011011111111101000011110101011010100110101001100111000000000110012211121221212212221111111212211222122122122121112221111221221122122211111111111111111", "positions_angstrom": [[4.75, 7.036, 8.788], [2.42, 5.132, 6.042], [0.911, 1.338, 6.306], [9.968, 1.146, 5.538], [8.499, 9.103, 11.457], [7.437, 5.763, 9.449], [4.015, 5.354, 6.419], [6.361, 6.863, 8.998], [9.177, 10.267, 5.97], [10.224, 8.351, 9.851], [4.507, 0.606, 9.468], [8.077, 5.046, 8.14], [1.418, 8.775, 13.56], [4.048, 1.102, 10.94], [6.668, 4.718, 10.446], [10.405, 1.075, 13.877], [2.717, 4.816, 10.333], [8.16, 7.677, 14.975], [2.698, 0.648, 11.64], [2.223, 8.468, 9.822], [1.317, 4.653, 9.513], [4.184, 5.686, 8.028], [3.096, 7.859, 11.062], [8.884, 2.545, 8.252], [4.571, 6.675, 5.631], [6.017, 2.934, 6.394], [1.333, 4.062, 6.635], [6.66, 1.618, 11.612], [10.373, 0.276, 12.466], [6.839, 5.598, 13.047], [5.327, 0.771, 11.972], [9.097, 10.41, 7.61], [1.071, 7.259, 13.098], [2.568, 8.235, 5.65], [4.11, 2.711, 10.837], [8.727, 3.839, 7.279], [9.169, 0.671, 14.846], [6.875, 1.49, 10.012], [7.56, 3.459, 6.19], [9.315, 7.745, 11.026], [10.188, 4.301, 6.642], [6.622, 3.065, 12.409], [1.618, 2.688, 5.8], [0.97, 7.788, 9.003], [0.999, 6.194, 9.064], [9.129, 0.102, 11.452], [4.386, 8.223, 7.727], [1.218, 6.257, 14.334], [6.209, 0.022, 7.646], [9.587, 0.711, 10.043], [0.701, 8.116, 7.468], [10.209, 9.089, 5.45], [0.196, 3.958, 10.357], [3.358, 3.971, 11.491], [6.171, 10.5, 6.016], [0.667, 1.459, 7.906], [8.461, 6.536, 10.431], [4.574, 4.834, 12.177], [4.299, 7.121, 10.313], [5.818, 1.536, 5.555], [7.659, 10.104, 5.44], [1.819, 3.884, 8.157], [4.148, 8.184, 6.104], [5.887, 1.155, 8.756], [1.2, 8.951, 6.164], [4.926, 4.071, 6.002], [9.696, 1.158, 8.496], [5.078, 9.391, 5.515], [8.448, 4.909, 15.294], [6.176, 4.611, 11.973], [1.77, 10.483, 6.176], [5.759, 2.565, 7.965], [9.745, 9.932, 17.908], [4.602, 2.49, 22.058], [0.602, 9.493, 20.47], [3.746, 4.128, 14.891], [2.096, 2.706, 16.52], [2.801, 10.166, 13.38], [7.268, 7.74, 20.956], [1.981, 0.784, 18.825], [4.604, 5.988, 22.057], [3.459, 0.74, 22.48], [6.996, 0.747, 18.812], [5.901, 7.738, 22.428], [7.19, 4.239, 18.841], [0.604, 5.992, 20.47], [5.852, 9.492, 20.472], [10.101, 4.288, 18.456], [0.649, 4.239, 22.425], [8.378, 2.49, 20.667], [8.38, 5.99, 20.665], [6.935, 6.254, 14.909], [7.033, 7.875, 18.742], [4.068, 9.372, 14.836], [4.554, 1.063, 17.68], [4.343, 5.081, 16.426], [7.999, 1.001, 12.257], [10.364, 2.709, 13.81], [8.708, 4.24, 22.478], [8.567, 4.842, 17.425], [5.849, 2.491, 20.471], [3.46, 7.741, 22.479], [6.492, 9.881, 16.427], [1.611, 7.694, 18.879], [0.599, 2.489, 20.467], [9.854, 2.489, 22.055], [3.458, 4.24, 22.483], [2.224, 6.831, 11.991], [5.9, 4.239, 22.428], [9.856, 9.489, 22.058], [1.644, 9.1, 16.496], [9.853, 5.989, 22.055], [0.652, 0.741, 22.427], [2.33, 2.732, 14.55], [2.017, 4.24, 20.954], [3.13, 9.491, 20.668], [1.034, 9.564, 18.334], [5.852, 5.989, 20.47], [4.744, 6.732, 15.051], [9.942, 6.417, 17.145], [2.168, 4.214, 18.87], [8.71, 0.742, 22.482], [4.604, 9.49, 22.057], [7.267, 0.74, 20.957], [6.178, 2.107, 15.805], [5.963, 9.434, 18.4], [3.209, 8.019, 16.196], [2.311, 3.632, 12.687], [3.127, 2.491, 20.669], [3.131, 5.989, 20.668], [4.958, 0.57, 15.826], [5.9, 0.742, 22.429], [2.017, 0.739, 20.953], [0.972, 5.827, 18.314], [6.357, 5.55, 16.738], [8.379, 9.49, 20.674], [2.019, 7.74, 20.954], [4.652, 3.618, 17.786], [8.71, 7.737, 22.482], [0.651, 7.741, 22.426], [7.266, 4.24, 20.954], [4.301, 8.656, 17.631], [6.435, 2.494, 17.978], [2.951, 2.484, 18.228], [9.991, 6.278, 15.213], [1.395, 0.813, 14.429], [3.777, 1.382, 14.35], [8.655, 9.447, 16.153], [4.8, 8.074, 13.584], [0.403, 3.588, 12.092], [3.797, 8.817, 12.16], [3.088, 5.522, 13.668], [9.832, 2.56, 19.044], [6.222, 6.098, 18.671], [8.249, 2.86, 17.005], [10.13, 7.213, 12.326], [8.094, 2.758, 14.758], [2.747, 6.143, 16.968]]}, "run_times": ["melt and quench of 2 cells with the learned potential PET-MAD, 64 runs (158 atoms): 2,385 to 8,023 s each on 4 vCPUs (AMD EPYC, Intel Xeon).", "r²SCAN relaxation in VASP, 128 runs (158 atoms): 841 to 3,343 s each on 16 vCPUs (AMD EPYC, Intel Xeon).", "HSE06 single point in VASP, 4 runs (158 atoms): 1,158 to 1,667 s each on 16 vCPUs (AMD EPYC, Intel Xeon)."]}